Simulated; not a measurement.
{"property": "binding energies and charge levels of a defect pair", "host": "silicon", "formula": "Si", "space_group": "Fd-3m", "defect": "Bi on a site of Si next to Ge on a site of Si", "symbol": "Bi_Si–Ge_Si", "method": "The defects' values and the gaps are calculated by DFT, and not measured. The main ones are the hybrid HSE06's, with r²SCAN's beside them where those were obtained. The program is the DFT code, a plane-wave PAW code, at 420 eV, with one mean-value k-point in each supercell. In every functional the cell is held at r²SCAN's lattice, and the host's sites and the distances between them are r²SCAN's. At each charge r²SCAN relaxed many starts in the small cell (sites, bonds made or broken, spins and random moves), and the best of those in the main cell. HSE06 then relaxed the best few at the charges that might be stable, with further starts where a carrier might settle on one atom. In the main cell the lowest states' energies add r²SCAN's change from that k-point to a 2×2×2 mesh. Charged cells have Kumagai and Oba's correction (Phys. Rev. B 89, 195205), by our own code, with the static permittivity. Band edges are the perfect crystal's in the same functional, a hybrid's from a coarse mesh plus r²SCAN's change to a fine one, and they aren't shifted to the measured gap. As a check of the size, r²SCAN's lowest structures were relaxed again in the large cell. There is no spin–orbit coupling, dispersion term or vibrational energy. Each run's spin is collinear and fixed. Open shells with no net spin were tried only on dangling bonds in a covalent crystal, or where some moments had turned over by themselves. Holes on separate anions were mostly tried only with parallel spins, so their net spin is undecided.", "known_error": "Against 60 measured levels of pairs, most of them in Si and none a deep one in an oxide, this method's HSE06 missed by 0.09 eV on average and by at most 0.42, so close levels or spins may be in the wrong order, and 14 of the 60 came out metastable or at or beyond a band's edge. Against 18 measured binding energies HSE06 missed by 0.21 eV on average and by at most 0.74, nearly always binding too strongly. Other functionals' values weren't checked against measurements. Levels in wide-gap oxides and nitrides are probably less sure, since they move with the share of exact exchange. The large cell moved about 95% of r²SCAN's levels and bindings by 0.09 eV or less, though it tends to move a layered host's further. Searching 61 defects again, with three times the random moves, found a lower state in HSE06 for 5 of them, by 0.2 to 0.5 eV, and at 7 of 183 stable charges.", "definitions": "The two parts are nearest neighbours of their kinds of site, and an interstitial lies beside its partner or on an atom beside it. A binding energy is the separate parts' energy less the pair's, so it's positive where they attract. At a fixed charge the parts share it in the cheapest way that their counted states allow, which may leave a hole (h⁺) or an electron (e⁻) to the crystal. At a given Fermi level each has its own stable charge, and electrons come and go at that level. A neutral defect is the lowest of its neutral state and its charged ones with their carriers given to the crystal, at the band's edge or self-trapped. Each charge has the lowest sites, shape and spin that were found for it, so a level may join states on unlike sites. Levels are thermodynamic. Stable charges, structures and unlabelled values are HSE06's. A level at or just beyond an edge is of a localised state, and may lie inside the real gap, above all where HSE06's is too narrow. Another functional's values are for the same charges, from its own valence band, and may lie outside its own gap. They're left out where no such state was obtained in it, or its lowest isn't counted. A state isn't counted if a carrier has over 30% of its weight spread on the far half of the atoms, so shallow, hydrogen-like levels are missing, and such a donor or acceptor shows as charged across the gap. Nor is one in which the host breaks down at an extreme charge, by joining its anions with more holes than the parts bring or by further atoms leaving their sites, though most that have a milder charge's shape do count, as do most pairs with v_O at +2. Such states weren't searched in full. A state's energy is its cell's less the perfect cell's, with its electrons exchanged at the valence band's top and no reservoir for its atoms. Its nearest atoms are in Å from its middle. An atom's moment is the spin in its share of the cell, which can be a neighbour's dangling bond's. A small v is a vacancy.", "notes_with_values_in_HSE06_unless_they_name_another_method": [], "band_gap_eV": {"HSE06": 1.14, "r2SCAN": 0.77}, "binding_energies": {"at_fixed_charge": [{"reaction": "Bi_Si(+1) + Ge_Si(0) → Bi_Si–Ge_Si(+1)", "binding_eV": {"HSE06": 0.03, "r2SCAN": 0.03, "r2SCAN_in_the_large_cell": 0.03}}], "by_fermi_level_in_HSE06": [{"fermi_level": "the valence band's top", "reaction": "Bi_Si(+1) + Ge_Si(0) → Bi_Si–Ge_Si(+1)", "binding_eV": {"HSE06": 0.03}}, {"fermi_level": "mid-gap", "reaction": "Bi_Si(+1) + Ge_Si(0) → Bi_Si–Ge_Si(+1)", "binding_eV": {"HSE06": 0.03}}, {"fermi_level": "the conduction band's bottom", "reaction": "Bi_Si(0) + Ge_Si(0) → Bi_Si–Ge_Si(+1) + e⁻", "binding_eV": {"HSE06": -0.01}}], "between_neutral_defects_in_HSE06": {"binding_eV": {"HSE06": -0.01}, "with_their_carriers_in_the_crystal": ["Bi_Si–Ge_Si(+1)"]}, "further_apart_in_r2SCAN": {"charge": 1, "about": "Some pairings beyond nearest neighbours, on the nearest pair's kinds of site, each relaxed once at its spin, with no search. A negative energy means that it's bound more strongly.", "pairings": [{"sites_apart_Å": 3.85, "energy_above_the_nearest_pair_eV": {"r2SCAN": 0.04}}, {"sites_apart_Å": 4.52, "energy_above_the_nearest_pair_eV": {"r2SCAN": 0.02}}, {"sites_apart_Å": 5.45, "energy_above_the_nearest_pair_eV": {"r2SCAN": 0.03}}]}}, "stable_charges_in_HSE06": [1], "charge_transition_levels": [], "parts_alone": {"Bi_Si": {"stable_charges_in_HSE06": [1, 0], "charge_transition_levels": [{"transition": "(+1/0)", "above_valence_band_eV": {"HSE06": 1.1}, "below_conduction_band_in_HSE06_eV": 0.04}]}, "Ge_Si": {"stable_charges_in_HSE06": [0], "charge_transition_levels": []}}, "states": [{"method": "HSE06, with r²SCAN's change to the finer mesh in its energy", "charge": 1, "stable_for_fermi_levels_eV": [0.0, 1.14], "net_spin_μB": 0, "structure": "One Bi lies on a 4-fold site of Si, with 3 Si at 2.61 Å and 1 Ge at 2.66 Å. One Ge lies on a 4-fold site of Si, with 3 Si at 2.38 Å and 1 Bi at 2.66 Å. Those two atoms are 2.66 Å apart.", "energy_eV": {"HSE06": -15422.768}, "of_which_Kumagai_Oba_correction_eV": 0.183, "nearest_atoms": ["Bi -0.77 0.76 0.77", "Ge 0.77 -0.76 -0.77", "Si 2.04 -2.04 0.79", "Si 2.04 0.80 -2.04", "Si -0.79 -2.03 -2.04", "Si -2.26 2.27 -0.76", "Si 0.76 2.27 2.26", "Si -2.27 -0.76 2.27"]}], "search": {"charges_tried": [-3, -2, -1, 0, 1, 2, 3], "r2SCAN_relaxations_in_the_small_cell": 214, "r2SCAN_relaxations_in_the_main_cell": 7, "HSE06_relaxations": 3}, "host_crystal": {"lattice": "relaxed in r²SCAN", "primitive_cell_Å": ["0.0000 2.7221 -2.7221", "-2.7221 -2.7221 0.0000", "0.0000 2.7221 2.7221"], "atoms_Å": ["Si -2.0415 0.6805 -2.0416", "Si -0.6805 2.0416 2.0416"], "static_permittivity_in_r2SCAN_xx_yy_zz": [11.7, 11.7, 11.7], "supercells": {"small": {"atoms": 64, "nearest_image_Å": 10.9}, "main": {"atoms": 216, "nearest_image_Å": 16.3, "matrix": [[-3, -6, -3], [-3, 0, 3], [-3, 0, -3]], "k_point": [0.23, -0.23, -0.25]}, "large": {"atoms": 512, "nearest_image_Å": 21.8}}}, "run_times": ["search of many r²SCAN relaxations, four at a time, in the small cell, 10 runs (64 atoms): 256 to 632 s each on 16 vCPUs (AMD EPYC).", "r²SCAN relaxation, in the main cell, 11 runs: 70 to 243 s each on 8 vCPUs (AMD EPYC).", "HSE06 band edges, in the primitive cell (2 atoms): 7 s on 32 vCPUs (AMD EPYC).", "r²SCAN band edges, in the primitive cell, 2 runs (2 atoms): 6 to 14 s each on 32 vCPUs (AMD EPYC).", "HSE06 relaxation, in the main cell, 4 runs: 7 to 16 s each on one H100.", "r²SCAN single point, in the main cell on 2×2×2 k-points, 10 runs: 87 to 255 s each on 16 vCPUs (AMD EPYC).", "r²SCAN single point, in the main cell, 3 runs: 64 to 233 s each on 8 vCPUs (AMD EPYC, Intel Xeon).", "r²SCAN relaxation, in the large cell: 113 s on 32 vCPUs (AMD EPYC).", "r²SCAN relaxation, in the large cell, 3 runs: 8 to 16 s each on one H100."]}